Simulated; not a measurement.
{"formula": "K2PuF6", "space_group": "Immm", "property": "electric field gradients and quadrupole couplings", "method": {"name": "r²SCAN+U (U = 1 eV on Pu)", "program": "dft", "known_error": "In our tests on 74 crystals, none a known magnet or with a U, 83 quadrupole couplings lay typically 10% from the measured ones, but small ones can be far off, and in four salts with nearly degenerate d orbitals Fe's Mössbauer splittings were mostly 1.6 to 3 times too large."}, "notes": ["The gradients are for atoms at rest. Vzz is the tensor's principal value of largest size. A coupling is the size of eQVzz/h, for the isotope's tabulated quadrupole moment Q (Stone, IAEA, INDC(NDS)-0833, 2021). A site's number counts its element's sites in the structure's order.", "Spin–orbit coupling is left out, which can move the gradients at and beside Pu. In our tests it moved some heavy elements' by next to nothing, and Bi's in Bi₂Se₃ by over half.", "The gradients are those of the magnetic state, whose order, uneven filling of the orbitals or slight distortion can give a site a gradient or an asymmetry that the structure's symmetry forbids. Where it makes a site's atoms differ, the largest is given. An NQR line leaves out the hyperfine field of that order, which would split it.", "The remaining notes are on the crystal's structure and ground state.", "r²SCAN+U can choose the wrong magnetic order, or give one to a crystal that really has none."], "caution": "The crystal's structure or ground state is in some doubt; see the notes after the results.", "values": {"sites": {"K": {"Vzz_1e21_V_per_m2": -0.77, "asymmetry": 0.24, "Vzz_axis": "at 44° to its shortest bond (to F)", "isotope": "39K", "quadrupole_coupling_size_MHz": 1.13, "highest_NQR_line_MHz": 0.57}, "Pu": {"Vzz_1e21_V_per_m2": null}, "F1": {"Vzz_1e21_V_per_m2": 4.51, "asymmetry": 0.58}, "F2": {"Vzz_1e21_V_per_m2": 5.16, "asymmetry": 0.14}}}, "structure": {"cell": {"a": 4.048, "b": 6.057, "c": 12.364}, "sites": [["K", "4i", 0, 0, 0.3313], ["Pu", "2a", 0, 0, 0], ["F", "4h", 0, 0.2966, 0.5], ["F", "8l", 0, 0.2196, 0.1412]], "relaxed_in": "r²SCAN+U (U = 1 eV on Pu)", "starting_structure": "a calculated one, made by putting other elements into a structure from the Materials Project or the Crystallography Open Database and relaxing it with the learned potential PET-OMat"}, "ground_state": {"method": "r²SCAN+U", "program": "dft", "energy_above_hull_meV_per_atom": 0, "magnetic_order": "ferromagnetic", "kind_of_order_is_decided_in_this_method": false}, "notes_on_the_results": {"notes": ["In 10²¹ V/m², Vzz comes out as −37.2 (asymmetry 0.74) at Pu. That isn't given as a value, since the f shell may be partly filled, and this calculation can't be relied on for which of its orbitals are filled.", "The remaining notes are on the crystal's structure and ground state.", "The ground state's moments on plutonium are the spins alone, without the orbital moments that spin–orbit coupling brings. The real moments on plutonium, and their order, may be quite different, or they may vanish.", "The magnetic order is undecided, since the lowest states are too close to rank with confidence.", "The gap depends on the order: in r²SCAN+U and on the same k-points, another state, with opposed spins and no net moment, has a gap that is 0.18 eV wider.", "An order of the f orbitals strains the crystal by up to 0.3% and shifts atoms by up to 0.03 Å, which is averaged out in the structure that is given.", "The electrons with a U may settle in several states, and this is the lowest that a search found in this cell."]}, "run_times": {"this_property": ["r²SCAN+U single point with electric field gradients (9 atoms, 270 k-points, spin-polarised): 24 s on 16 vCPUs (Intel Xeon)."]}}